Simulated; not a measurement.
{"formula": "ZnMnF6", "space_group": "R-3", "property": "relaxed structure and formation energy", "method": {"name": "r²SCAN+U (U = 1.7 eV on Mn)", "program": "dft", "known_error": "On oxides and halides with a U in our tests, it missed measured formation enthalpies by 0.03 eV per atom and volumes by 1% on average. Its competing phases and elements may have used any of our builds. Put on one zero, their energies agreed within 0.13 meV per atom in nine of ten, but about one magnetic run in fifty ended in another state."}, "notes": ["A learned potential took the relaxation's first steps, and DFT finished it. No distortion of lower symmetry was looked for, except any that an order of spins or orbitals brings, so the crystal may be unstable against one.", "The hull is built from a list of measured and predicted phases of these elements, in the same method. Most of those were relaxed by a learned potential and then loosely by DFT, which in a few left the potential's cell as it was.", "The energies of the metals with a U, and of O₂, F₂ and Cl₂, each have a shift that is fitted to measured formation enthalpies.", "In our tests on fluorides of Cr and Co, the method favoured the metal's higher valence by about 0.2 eV per metal atom, which bears on the energy above the hull.", "The formation energy is relative to hcp Zn, Mn's fitted energy and F₂'s fitted energy.", "Our list of phases has no other structure of this formula, so none was compared.", "The relaxed crystal is itself among the listed phases, one from the Materials Project.", "In our tests on five chlorides and bromides, the gap in r²SCAN with a U was up to 1.5 eV too narrow. We have tested no fluoride, whose gap may be several eV too narrow.", "r²SCAN+U can choose the wrong magnetic order, or give one to a crystal that really has none."], "values": {"formation_energy_eV_per_atom": -2.579, "energy_above_hull_meV_per_atom": 0, "band_gap_eV": 3.18, "gap_is_direct": true, "least_direct_gap_eV": 3.18, "density_g_per_cm3": 4.16, "volume_Å3_per_atom": 11.69, "magnetic_order": "ferromagnetic", "kind_of_order_is_decided_in_this_method": true, "net_moment_μB_per_formula_unit": 3.0, "dimensions_of_bonding": 3, "is_polar": false, "nearest_neighbours_Å": {"Mn–F": 1.81, "Zn–F": 2.01}, "neighbours": {"Zn": "6 F at 2.01 Å [ZnF₆ octahedron]", "Mn": "6 F at 1.81 Å [MnF₆ octahedron]", "F": "1 Mn at 1.81 Å and 1 Zn at 2.01 Å (Mn–F–Zn 141°)"}, "shortest_distances_of_other_pairs_Å": {"Zn–Mn": 3.61}, "lowest_mixture_of_other_formulas": [{"formula": "MnF4", "space_group": "I4_1/a", "share_of_atoms": 0.625, "formation_energy_eV_per_atom": -2.434, "structure_is_from": "the Materials Project"}, {"formula": "ZnF2", "space_group": "P4_2/mnm", "share_of_atoms": 0.375, "formation_energy_eV_per_atom": -2.605, "structure_is_from": "the Materials Project"}], "energy_above_that_mixture_meV_per_atom": -81}, "measured": ["Measured: saturation moment per atom 0.359 μB (LiSbF6 type, 4.2 K, magnetization vs 1/H)."], "structure": {"cell": {"a": 4.939, "c": 13.283}, "sites": [["Zn", "3a", 0, 0, 0], ["Mn", "3b", 0, 0, 0.5], ["F", "18f", 0.0207, 0.3823, 0.2457]], "relaxed_in": "r²SCAN+U (U = 1.7 eV on Mn)", "before_relaxation": {"source": "a calculated one from the Materials Project", "space_group": "R-3", "cell": {"a": 4.903, "c": 13.305}, "sites": [["Zn", "3a", 0, 0, 0], ["Mn", "3b", 0, 0, 0.5], ["F", "18f", 0.0212, 0.3768, 0.2455]]}}, "notes_on_the_results": {"notes": ["Through its 6 F, Zn shares corners with 6 Mn. Through its 6 F, Mn shares corners with 6 Zn.", "Occupations of the d shells' natural orbitals, out of 1 for each spin, with U = 1.7 eV on Mn: Mn, majority 0.99 × 3, 0.40 × 2 and minority 0.29 × 2, 0.13 × 3.", "The band gap is direct, at the zone-boundary point k = (0, 0.5, 1). Both edges of the gap belong to the majority spin. Here k is in the reciprocal axes of the conventional cell."]}, "run_times": {"relaxation_and_ground_state": ["r²SCAN+U single point, 7 runs (spin-polarised): from 5 s (8 atoms, 100 k-points, light settings) to 13 s (8 atoms, 8×8×8 k-mesh) on 4 vCPUs (AMD EPYC), summing to 52 s.", "r²SCAN+U single point, 5 runs (spin-polarised): from 5 s (16 atoms, 64 k-points, light settings) to 23 s (32 atoms, 128 k-points) on 16 vCPUs (AMD EPYC), summing to 69 s.", "r²SCAN+U relaxation (8 atoms, 98 k-points, spin-polarised, 7 steps): 9 s on 4 vCPUs (AMD EPYC).", "r²SCAN+U single point (8 atoms, 100 k-points, light settings): 4 s on 4 vCPUs (AMD EPYC).", "r²SCAN+U single point with band energies, 3 runs (8 atoms, 8×8×8 k-mesh, spin-polarised): from 7 s (bands at 24 k-points) to 11 s (bands at 145 k-points) on 16 vCPUs (AMD EPYC), summing to 26 s.", "Together these used 30 vCPU-minutes."]}}